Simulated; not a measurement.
{"formula": "C30H28N2O14Zn3", "space_group": "P-1", "property": "orbital make-up of the electronic states", "method": {"name": "r²SCAN+rVV10, with Löwdin's projections of the states", "program": "our DFT code", "known_error": "In our tests on 61 crystals, our DFT code and VASP agreed within 0.05 eV on a centre and 1 point on a share nine times in ten, but another choice of orbitals often changes a share by 10 to 60% of itself, and typically moves a centre by 0.1 eV, or by 0.3 for an early metal's d and 0.7 for a metal's p."}, "notes": ["Our DFT code projects the states on free atoms' orbitals, made orthogonal by Löwdin's method, and our own script averages over energy, so counts and shares are approximate.", "A shell's centre is the mean energy of the middle 80% of its filled states, over all its element's atoms, and its marks are the means around their 10% and 90% points. Its count includes its share of the bonds, so a formally empty shell has one too.", "In our tests against measurement (in arXiv:1505.05245 and arXiv:2007.11150), r²SCAN put the d states of Zn and Cd 1.6 to 3.2 eV too high.", "Energies are from the valence-band top, and states are counted down to −12 eV, or −17 for Zn 3d. A shell may have gaps between its marks, so its centre is a mean and needn't be a level. Weight in a distant band can pull a mark far out, and the centre too.", "The shares of the highest filled and the lowest empty state are means over any states that are degenerate with them. Those within 0.3 eV can differ, since a flatter band nearby can outweigh that state.", "The rest of the states lies in shells that aren't named, such as most elements' outer s, or in no orbital, as between the atoms. Most metals' empty p shells aren't projected on, so their neighbours' counts and shares take in part of that weight.", "The remaining notes are on the crystal's structure and ground state.", "The gap in r²SCAN+rVV10 is typically 20 to 30% too narrow, by our tests."], "caution": "Some of these results are doubtful; see the notes after them.", "structure": {"cell": {"a": 8.074, "b": 9.762, "c": 11.352, "alpha": 107.94, "beta": 91.18, "gamma": 114.52}, "sites": [["N", "2i", 0.1783, 0.6035, 0.1887], ["H", "2i", 0.0592, 0.4674, 0.3007], ["H", "2i", 0.0961, 0.4621, 0.7963], ["H", "2i", 0.135, 0.3124, 0.9305], ["H", "2i", 0.1666, 0.947, 0.3235], ["H", "2i", 0.1836, 0.4025, 0.5517], ["H", "2i", 0.2149, 0.4121, 0.213], ["H", "2i", 0.2574, 0.9319, 0.5297], ["H", "2i", 0.3021, 0.5909, 0.3474], ["H", "2i", 0.2635, 0.228, 0.374], ["H", "2i", 0.2933, 0.18, 0.1495], ["H", "2i", 0.3642, 0.1927, 0.0294], ["H", "2i", 0.3966, 0.2808, 0.8837], ["H", "2i", 0.44, 0.2831, 0.7332], ["H", "2i", 0.4689, 0.5343, 0.1379], ["Zn", "1a", 0, 0, 0], ["Zn", "2i", 0.3556, 0.9069, 0.8753], ["C", "2i", -0.0033, 0.6884, 0.0901], ["C", "2i", 0.0158, 0.606, 0.1635], ["C", "2i", 0.0518, 0.993, 0.6149], ["C", "2i", 0.0933, 0.9681, 0.4009], ["C", "2i", 0.1056, 0.9818, 0.7374], ["C", "2i", 0.1449, 0.9613, 0.5153], ["C", "2i", 0.1483, 0.7746, 0.0422], ["C", "2i", 0.1899, 0.5128, 0.2678], ["C", "2i", 0.3194, 0.7701, 0.0693], ["C", "2i", 0.3303, 0.6804, 0.1409], ["C", "2i", 0.3217, 0.4442, 0.5289], ["C", "2i", 0.3657, 0.3471, 0.4303], ["C", "2i", 0.4123, 0.7067, 0.7037], ["C", "2i", 0.4565, 0.5983, 0.5989], ["C", "2i", 0.5003, 0.3387, 0.8331], ["O", "2i", 0.0008, 0.9883, 0.8176], ["O", "2i", 0.141, 0.8564, 0.9724], ["O", "2i", 0.2524, 0.9675, 0.7502], ["O", "2i", 0.2638, 0.2013, 0.0749], ["O", "2i", 0.2559, 0.6573, 0.7355], ["O", "2i", 0.4609, 0.8516, 0.0211], ["O", "2i", 0.4633, 0.1502, 0.2399]], "relaxed_in": "r²SCAN+rVV10", "starting_structure": "a measured one from the Crystallography Open Database"}, "values": {"filled_shells": {"N 2p": {"electrons_per_atom": 3.0, "centre_eV": -6.38, "lower_mark_eV": -10.8, "upper_mark_eV": -2.0}, "H 1s": {"electrons_per_atom": 0.6, "centre_eV": -6.0, "lower_mark_eV": -9.5, "upper_mark_eV": -3.6}, "Zn 3d": {"electrons_per_atom": 10.0, "centre_eV": -4.6, "lower_mark_eV": -6.1, "upper_mark_eV": -2.8}, "C 2p": {"electrons_per_atom": 2.7, "centre_eV": -5.39, "lower_mark_eV": -9.7, "upper_mark_eV": -1.5}, "O 2p": {"electrons_per_atom": 4.8, "centre_eV": -4.04, "lower_mark_eV": -8.0, "upper_mark_eV": -1.2}}, "shares_within_0.3_eV_of_the_valence_band_top_percent": {"O 2p": 43, "C 2p": 42, "N 2p": 6, "Zn 3d": 3, "H 1s": 3, "the rest": 3}, "shares_within_0.3_eV_of_the_conduction_band_bottom_percent": {"C 2p": 75, "O 2p": 21, "the rest": 4}, "shares_of_the_highest_filled_state_percent": {"C 2p": 43, "O 2p": 41, "N 2p": 7, "Zn 3d": 4, "H 1s": 3, "the rest": 3}, "shares_of_the_lowest_empty_state_percent": {"C 2p": 75, "O 2p": 21, "the rest": 4}}, "ground_state": {"method": "r²SCAN+rVV10", "program": "our DFT code", "energy_above_hull_meV_per_atom": 156, "magnetic_order": "none"}, "notes_on_the_results": {"notes": ["What a shell has below the lowest energy that is counted, as in the 2s bands of N, O and F, is left out, so its count can be short. That limit may run through a band here, so the marks and centres of N 2p may depend on it."]}, "run_times": {"this_property": ["Our DFT code, r²SCAN+rVV10 single point with density of states (77 atoms, 36 k-points, 336-point k-mesh for the density of states): 5.5 min on 16 vCPUs (AMD EPYC)."]}}